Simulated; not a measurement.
{"formula": "TlIn3Br8", "space_group": "C2/m", "property": "spin–orbit splittings at the band edges", "method": {"name": "r²SCAN with spin–orbit coupling", "program": "dft", "known_error": "In our tests on 11 semiconductors with no atom heavier than tellurium, r²SCAN's split-off energies were typically 5% under the measured ones (in Carrier and Wei, arXiv:cond-mat/0403409), while its gaps are usually too narrow, and its spin splittings have had only one test against measurement (Sakano et al., arXiv:1205.3005)."}, "notes": ["The bands, and so the gap, were made self-consistent with spin–orbit coupling, with no atom moved.", "The crystal has an inversion, which with time reversal keeps every level twofold, so no band's spins are split.", "Coordinates of k are in the reciprocal axes of the conventional cell.", "The remaining notes are on the crystal's structure and ground state.", "Without spin–orbit coupling, the gap in r²SCAN+rVV10 of a halide of Tl or Pb is typically about 10% too narrow."], "caution": "The crystal's structure or ground state is in some doubt; see the notes after the results.", "structure": {"cell": {"a": 10.476, "b": 7.847, "c": 10.732, "beta": 89.94}, "sites": [["Tl", "2a", 0, 0, 0], ["In", "2c", 0, 0, 0.5], ["In", "4i", 0.4305, 0, 0.2506], ["Br", "4i", 0.314, 0, 0.4556], ["Br", "4i", 0.3165, 0, 0.0445], ["Br", "8j", 0.071, 0.2372, 0.251]], "relaxed_in": "r²SCAN+rVV10", "starting_structure": "a calculated one from the Alexandria database"}, "values": {"r²SCAN_gap_without_the_coupling_eV": 2.78, "r²SCAN_gap_with_the_coupling_eV": 2.75, "valence_top_at": "near k = (0.35, 0.19, −0.19)", "conduction_bottom_at": "near k = (0.33, 0, −0.04)", "valence_spin_splitting_meV": 0, "valence_spin_splitting_coefficient_α_eV_Å": 0, "conduction_spin_splitting_meV": 0, "conduction_spin_splitting_coefficient_α_eV_Å": 0}, "ground_state": {"method": "r²SCAN+rVV10", "program": "dft", "energy_above_hull_meV_per_atom": 65, "magnetic_order": "none"}, "notes_on_the_results": {"notes": ["Without the coupling, neither edge is a threefold level that lies clear of the other bands, so no split-off energy is given.", "The remaining notes are on the crystal's structure and ground state.", "The crystal's relaxation moved far from the starting structure."]}, "run_times": {"this_property": ["r²SCAN single point, 2 runs (12 atoms): 10 s (30 k-points) and 21 s (96 k-points) on 4 vCPUs (Intel Xeon).", "r²SCAN single point with band energies, 3 runs (12 atoms, 30 k-points): from 8 s (bands at 42 k-points) to 15 s (bands at 44 k-points) on 16 vCPUs (Intel Xeon), summing to 34 s.", "r²SCAN+SOC single point with band energies (12 atoms, 30 k-points, with a search for the band edges over many further k-points): 20 s on 16 vCPUs (Intel Xeon).", "Together these used 16 vCPU-minutes."]}}